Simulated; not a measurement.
{"formula": "Ra2LaPtO6", "space_group": "Fm-3m", "property": "band gap", "method": {"name": "HSE06, without phonons or spin–orbit coupling", "program": "The DFT code, with its own PAW data", "known_error": "In our one test on a magnet of a 4d or 5d metal HSE06's gap was about 2 eV wider than the measured one, and in 44 magnetic insulators of 3d metals it missed by 0.7 eV on average."}, "notes": ["HSE06 with spin–orbit coupling isn't set up here for magnets.", "Spin–orbit coupling, which is left out, may change this gap.", "The remaining notes are on the crystal's structure and ground state.", "Nearly all the compounds of Ra from which the hull is built are copies of like elements' compounds, so a missing competing phase is likelier than usual.", "Without a U, r²SCAN can turn an insulating oxide or halide with moments into a metal.", "The magnetic orders were compared without spin–orbit coupling, which is strong on Pt, and can change which is lowest.", "r²SCAN can give a metal moments that are too large, or that the real one lacks, and can choose the wrong order."], "caution": "Some of these results are doubtful; see the notes after them.", "values": {"band_gap_eV": 0.66, "gap_type": null, "least_direct_gap_eV": null, "band_gap_with_spin_orbit_eV": null, "sizes_of_the_largest_moments_within_atomic_spheres_μB": {"Pt": 0.46}}, "structure": {"cell": {"a": 8.66}, "sites": [["Ra", "8c", 0.25, 0.25, 0.25], ["La", "4a", 0, 0, 0], ["Pt", "4b", 0.5, 0.5, 0.5], ["O", "24e", 0.2707, 0, 0]], "relaxed_in": "r²SCAN", "starting_structure": "a guess, made by putting other elements into another crystal's structure, with its cell estimated from like compounds, by learned potentials and a fit to DFT's volumes"}, "ground_state": {"method": "r²SCAN", "program": "dft", "energy_above_hull_meV_per_atom": 0, "band_gap_eV": 0.0, "band_gap_with_spin_orbit_eV": 0.0, "magnetic_order": "ferromagnetic"}, "notes_on_the_results": {"notes": ["By itself the majority spin has a gap of 4.09 eV, and the minority spin one of 0.66.", "The band edges were sought over the whole zone, but the least direct gap wasn't.", "HSE06's state is the lowest that the DFT code found in a search among other orbitals, spin states and valences, in the ground state's cell and magnetic order.", "It lies 20 meV per atom below the state that HSE06 reaches without a search, which has no gap.", "Its electrons have less symmetry than the structure, which wasn't relaxed in that state.", "A distortion would probably widen the gap.", "The search can miss a lower state, and doesn't try orders of the charges or orbitals that need a larger cell.", "The gap is from a k-mesh of 125 points, and changes by under 1% on one of 343.", "HSE06 can hold up moments and open a false gap in a compound of a 4d or 5d metal that is really a metal, as many ruthenates and molybdates are.", "The structure was relaxed as a metal's, since r²SCAN leaves it no gap.", "The remaining notes are on the crystal's structure and ground state.", "The Pt ions lie on a symmetry axis and, by a rough count from the net moment, may have their d level partly filled. Uniform strains that split it led to no clearly lower state, but no run started from a Jahn–Teller distortion that alternates from ion to ion. So r²SCAN could have missed a gap that needs such a distortion, or an order of the orbitals or charges.", "Spin–orbit coupling takes the ground state's largest spin moment from 0.35 to 0.20 μB."]}, "run_times": {"this_property": ["HSE06 single point (10 atoms, 5×5×5 k-mesh, spin-polarised): 39 s on 16 vCPUs (Intel Xeon).", "HSE06 search for a lower state of the electrons (10 atoms, 5×5×5 k-mesh, spin-polarised): 16 min on 16 vCPUs (Intel Xeon).", "HSE06 single point with a search for the band edges (10 atoms, 5×5×5 k-mesh, spin-polarised): 40 s on 16 vCPUs (Intel Xeon).", "HSE06 single point with a search for the band edges, on a denser k-mesh (10 atoms, 7×7×7 k-mesh, spin-polarised): 1.8 min on 16 vCPUs (Intel Xeon).", "Together these used 5.1 vCPU-hours."]}}